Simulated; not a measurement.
{"step": "Mo(NH)F6* + H* → Mo(NH)F5* + HF*", "face": "β-Mo₂N(001)", "about": "Part of a network of reactions for the thermal atomic layer deposition of Mo2N on itself. The slab was cut from the crystal at rev-vdW-DF2's lattice (a = 4.244, c = 7.987 Å), and is 10.3 Å thick, with its lowest 67% of atoms held and Mo and N outermost. In rev-vdW-DF2 it had the lowest surface energy of 12 endings with the film's own formula, of 8 low-index faces that aren't polar, each in its smallest cell. In rev-vdW-DF2's tests of this slab with Cl, CO and an adatom, a finer k-mesh than the energies' moved an energy of adsorption by up to 0.03 eV (1.3%), a wider cell (where the site was the same) by 0.01 eV (0.4%), and more held layers by 0.01 eV (0.6%), where the percentages are of those energies' mean size. In rev-vdW-DF2 3.5% of the bulk crystal's phonon modes are imaginary, down to 125i cm⁻¹, so it may distort, though this slab didn't. By that functional's static energies this ending would take up more N wherever the film is stable, so a lone fragment here binds to a face that would probably be partly covered. Vibrations are taken on a rigid slab, so by the reduced mass the stretch of a bond to one of its N, other than H's, can be a quarter or more too low. The film is taken to be this form of the crystal, though it may grow in another, or be amorphous.", "method": "Plane-wave PAW DFT in our DFT code. rev-vdW-DF2 made the structures and vibrations, from starts that learned potentials proposed, and r²SCAN+rVV10, optB88-vdW and RPBE are single points on those structures. optB88-vdW is close kin to rev-vdW-DF2, so their agreement shows little, and RPBE has no dispersion, so it binds large fragments too weakly. A star marks what is adsorbed. Each fragment is alone in its cell on a clean face, where a film that grows is crowded and rough. Energies are electronic, with no zero-point energy unless they say so. The slab is Mo72N36, with its lowest 72 atoms held, in a cell of 1.08 nm² by 27.5 Å, with a dipole correction. Its k-mesh is 2×2 shifted for structures and 3×3 shifted for energies, which are extrapolated from a Gaussian smearing of 0.2 eV. Each energy had a search for lower electronic states. rev-vdW-DF2's also tested for a magnet, and the other methods have spin only where it found one. Wavenumbers are with the slab held still, so by the reduced mass the stretch of a bond to one of its atoms is too low, by up to about half where that atom is much the lighter. Reactants and products are each at their lowest found, and apart, from runs that aren't among those timed here. Atoms count as bonded within 1.22 times the sum of their covalent radii plus 0.1 Å, and hollows of different stacking aren't told apart.", "search": "The learned potential PET-MAD began 36 scans and 80 guesses with the bonds half made, and refined the lowest. Another learned potential climbed from 32 copies of the lowest tops. DFT tried 1 of the lowest paths, and a lower one may exist. Moves between sites and conformers are taken to be faster than the step. One calculator jumped between all these structures, which is the likely cause of any warning on its trajectory's energy.", "known_errors": ["Against 15 barriers of small molecules on Ru, Rh, Ir and NiAl, derived from measurements (three are those of functionals that match molecular beams, one of them RPBE), the mean absolute error was 0.41 eV (46% of the mean size) in rev-vdW-DF2, 0.50 (55%) in r²SCAN+rVV10, 0.35 (39%) in optB88-vdW and 0.16 (18%) in RPBE. On average rev-vdW-DF2 put the 7 from the gas 0.56 eV (77%) too low, the 5 splittings on the surface 0.29 eV (31%) too low and the 3 recombinations 0.28 eV (22%) too high. In rev-vdW-DF2, 29 differences between them of over 0.2 eV (0.87 on average) were 58% off, and 86% had the right sign. So rev-vdW-DF2 missed our pass mark (0.2 eV and 25%, with differences under 50% off and 85% right in sign). RPBE met it. Trends between faces are barely tested. No measured case had a halogen, a precursor or a large ligand, or was on Mo or a silicide.", "In all 26 whole reactions that were checked against tabulated enthalpies (of metal halides, carbonyls and RuO₄), all four methods put the way from the gaseous precursor to the film too far uphill, by a mean 1.6 to 1.9 eV a molecule (47% to 57% of the mean size). Their spread doesn't show this error, and how it's shared among the steps is unknown.", "A random 162 steps were searched again on PET-MAD alone, about three times as hard and from another seed. In rev-vdW-DF2 its top was over 0.1 eV lower (about 14% of a typical barrier) in 24, and that much higher in 11. Only 10 of the lower ones were converged saddles that lead to the products, and those were at most 0.5 eV lower.", "As a test of the program alone, VASP made r²SCAN+rVV10 single points on the same structures for 1099 steps of smaller fragments without spin. Its barriers differed from our DFT code's by a mean 0.004 eV (0.6% of their mean size), and by at most 0.03."], "outcome": "On the lowest proposed path DFT couldn't converge this step's saddle, so the barrier is only an estimate, which may be too high or too low. The top is no stationary point: DFT relaxed it with its reacting coordinates held where PET-MAD's path was highest, and with springs on any other bond within the adsorbate that was about to part. ", "reaction_energy_eV": {"rev-vdW-DF2": 0.05, "r²SCAN+rVV10": 0.13, "optB88-vdW": 0.11, "RPBE": 0.04, "range": "0.09 eV, of values near zero (0.08 eV without RPBE)", "signs": "agree"}, "in_rev-vdW-DF2": {"apart": {"Mo(NH)F6*": "F to 1 Mo (×3); N to 1 Mo", "H*": "H to 4 Mo", "Mo(NH)F5*": "Mo to 2 Mo; F to 1 Mo (×3); N to 1 Mo", "HF*": "F to 1 Mo"}, "at_the_top": {"bonds_to_the_slab_Å": {"F2–Mo(s)": [2.03], "F5–Mo(s)": [2.04], "F6–Mo(s)": [2.04], "N8–Mo(s)": [2.02], "H10–N(s)": [1.13]}, "own_bonds_Å": {"Mo1–F3": 1.87, "Mo1–F4": 1.85, "Mo1–F5": 2.31, "Mo1–F6": 2.31, "Mo1–F7": 1.87, "Mo1–N8": 1.87}, "bader_charge_e": -1.51, "bader_charges_e": {"Mo1": 2.51, "F2": -0.67, "F3": -0.58, "F4": -0.55, "F5": -0.7, "F6": -0.7, "F7": -0.58, "N8": -1.12}, "work_function_eV": {"clean": 4.15, "with_it": 5.51}, "d_band_centre_of_the_bonded_atoms_when_clean_eV": -0.3, "moment_of_the_cell_μB": 0.95, "largest_move_of_a_slab_atom_Å": 0.51, "wavenumbers_cm-1": "141i 47 48 64 76 123 125 129 152 180 186 202 214 221 257 317 383 388 413 457 466 641 653 671 713 753 911 989 1913 3239", "structure_Å": "Mo1 0.00 0.00 3.05; F2 -2.36 2.41 1.65; F3 1.48 0.42 4.10; F4 -1.25 1.25 3.57; F5 0.69 1.83 1.82; F6 -1.83 -0.68 1.81; F7 -0.41 -1.49 4.10; N8 0.85 -0.85 1.62; H9 1.51 -1.53 2.05; H10 -3.30 3.33 1.42; Mo(s) -2.25 2.26 -0.37; Mo(s) 0.85 2.18 -0.19; Mo(s) -2.19 -0.84 -0.19; Mo(s) 0.82 -0.82 -0.40; N(s) -3.79 3.79 0.50"}}, "doubts": ["Some of these results are doubtful; see the notes after them."], "notes_on_the_results": {"doubts": ["Mo(NH)F6* has a moment in r²SCAN+rVV10 that differs from rev-vdW-DF2's by over 2 μB, so that energy may include the slab's own magnetism.", "Mo(NH)F5* has a moment in r²SCAN+rVV10 that differs from rev-vdW-DF2's by over 2 μB, so that energy may include the slab's own magnetism."]}, "run_times": ["a search for a fragment's poses with the learned potential PET-MAD (117 atoms): 1,804 s on 16 vCPUs (Intel Xeon).", "a search for a step's saddles with the learned potential PET-MAD (118 atoms): 5,531 s on 16 vCPUs (Intel Xeon).", "rev-vdW-DF2 search for a saddle and its ends in our DFT code, with the learned potential PET-MAD choosing the steps (118 atoms): 4,765 s on 16 vCPUs (AMD EPYC).", "rev-vdW-DF2 relaxation of a slab in our DFT code (108 atoms): 56 s on 16 vCPUs (AMD EPYC).", "rev-vdW-DF2 single point on a slab in our DFT code, with a search for lower electronic states, 2 runs (108 atoms): 31 to 1,487 s each on 16 vCPUs (AMD EPYC, Intel Xeon).", "r²SCAN+rVV10 single point on a slab in our DFT code, with a search for lower electronic states (108 atoms): 227 s on 16 vCPUs (AMD EPYC).", "optB88-vdW single point on a slab in our DFT code, with a search for lower electronic states (108 atoms): 95 s on 16 vCPUs (Intel Xeon).", "RPBE single point on a slab in our DFT code, with a search for lower electronic states (108 atoms): 122 s on 16 vCPUs (Intel Xeon).", "searches for saddles and their ends with a learned potential, and not DFT (118 atoms): 24 s on one shared H100.", "rev-vdW-DF2 single point on a slab in our DFT code, with a search for lower electronic states (118 atoms): 990 s on 32 vCPUs (Intel Xeon).", "r²SCAN+rVV10 single point on a slab in our DFT code, with a search for lower electronic states (118 atoms): 1,920 s on 32 vCPUs (AMD EPYC).", "optB88-vdW single point on a slab in our DFT code, with a search for lower electronic states (118 atoms): 977 s on 32 vCPUs (Intel Xeon).", "RPBE single point on a slab in our DFT code, with a search for lower electronic states (118 atoms): 258 s on 32 vCPUs (AMD EPYC).", "rev-vdW-DF2 force constants of an adsorbate by finite differences in our DFT code, 2 runs (118 atoms): 1,317 to 1,371 s each on 16 vCPUs (AMD EPYC)."]}